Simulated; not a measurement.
{"material": "amorphous SiO₂/largely crystalline HfO₂ with an oxide layer of 75% B and 25% Sn", "family": "dipole layers between amorphous silica and largely crystalline hafnia", "design": {"dopant": "Sn", "codopant": "B", "share": 75}, "added_cations_1e14_per_cm2": {"B": 5.44, "Sn": 1.81}, "method": "Learned potentials made this structure. NEP89 quenched the two films, and PET-MAD relaxed them, and then, with every mass set to 25 u, melted the middle of the stack at 5000 K, held it at 3200 K for 4.5 ps, cooled it to 1400 K in 9 ps and then to 100 K, and relaxed it. r²SCAN at 500 eV (PAW, Γ point, dipole correction) then relaxed it for up to 12 steps, towards 0.12 eV/Å. Atoms tagged 0 stayed where the potentials put them, and those tagged 2 moved as one body. The undoped stacks' and crystalline oxides' values were calculated beforehand in the DFT code, with the same PAW files. A threshold shift is the vacuum step of a blank, which is the same stack with a layer of HfO₂, less this stack's.", "check_against_measurements": "This method missed its check: for six elements, differences between mean shifts were 0.32 V off, where 0.25 was allowed and predicting no change gives 0.44. That supports a large change's direction, and not its size. The other quantities are unchecked. No measured shift was compared for B. No measured shift was compared for Sn.", "limits": "There is no silicon channel, gate metal or fixed charge, and the layer was put at the interface by hand. The potentials have no explicit long-range electrostatics. PET-MAD's energies favour large dipoles more than r²SCAN's do, so it probably exaggerates differences between layers. The slab's free faces can set its gap. The melt's height is fixed by an assumed volume for each oxide, which the added thickness mostly repeats.", "note": "This is one small glass. Its step scatters from glass to glass by 0.6 to 1.2 V, depending on the layer, so only the mean of many is a prediction. A state's shares are as the DFT code divides it among the atoms, and another division would give other shares.", "zero_of_the_shifts": "The blank only adds HfO₂ to HfO₂, which should shift nothing, yet its vacuum step lies 0.26 ± 0.05 V from that of the stack with no layer, for an unknown cause. So the zero of these shifts is unsure by about that much, and those from the blank were mostly more negative than the measured ones. This layer's mean shift is negative from the blank and positive from the stack with no layer, so the calculation doesn't show which way it moves a threshold.", "threshold_shift_of_all_cells_V": {"mean": -0.013, "standard_error": 0.08, "cells": 111, "mean_from_the_stack_with_no_layer": 0.24}, "left_out_of_the_mean_because": "the gap was under 0.2 eV", "r2SCAN": {"vacuum_step_hafnia_less_silica_eV": 0.451, "slab_gap_eV": 0.025, "highest_filled_state_shares": {"O": 0.87, "Si": 0.0, "Hf": 0.04, "B": 0.0, "Sn": 0.09}, "lowest_empty_state_shares": {"O": 0.86, "Si": 0.0, "Hf": 0.04, "B": 0.0, "Sn": 0.09}, "threshold_shift_V": -1.912, "largest_force_left_eV_per_angstrom": 0.038, "dopants": {"B": {"effective_coordination_number": 2.96, "oxygen_bond_angstrom": 1.375, "share_of_its_oxygens_on_Si": 0.24, "share_of_its_oxygens_on_Hf": 0.71}, "Sn": {"effective_coordination_number": 4.22, "oxygen_bond_angstrom": 2.092, "share_of_its_oxygens_on_Si": 0.0, "share_of_its_oxygens_on_Hf": 1.0}}, "Si_O_Si_bridges": 45, "oxygens_on_one_Si": 5, "O_O_bonds": 0}, "structure_from_the_learned_potentials": {"cell_angstrom": [10.5, 10.5, 29.0], "elements": "O Si O O O O O O O O O O O Si Si Si O O Si Si O O O O Si Si O Si Si O Si O Si O O O O Si O Si Si O O O Si O O O O O Si O O O O O O O Si O Si O Si O O Si Si Si Si O O O Hf O O Hf Hf O O O O O O O O O O O O Hf O O O Hf O Hf O O O O O O Hf O Hf O O Hf Hf Hf O O Hf O O O Hf Hf O O O O Hf O Hf Hf O Hf O Hf O Hf O O Hf Hf O O O Hf O O O Hf B B O O O O B O O Sn O O O O O B B O Sn B O", "tags": "011001110001000011001101111100011001001110000010100101100001111000110011111211222221112122211112112122211122112122221122112121221122211222111212111111111111111111111", "positions_angstrom": [[9.02, 7.674, 6.156], [8.264, 7.833, 12.228], [4.093, 9.788, 17.888], [6.569, 7.898, 8.766], [5.704, 0.952, 7.807], [3.253, 7.043, 10.789], [7.267, 6.649, 12.615], [2.77, 1.829, 9.626], [7.184, 9.766, 6.218], [5.627, 4.313, 5.59], [6.888, 3.154, 7.474], [1.064, 2.906, 11.836], [9.786, 10.264, 6.115], [10.114, 6.482, 6.494], [3.222, 9.884, 6.436], [6.782, 3.162, 5.846], [9.727, 7.669, 12.882], [1.902, 7.128, 13.074], [4.653, 4.762, 6.855], [9.652, 3.538, 6.13], [5.753, 6.135, 10.511], [0.696, 7.249, 10.715], [3.261, 10.345, 7.988], [5.46, 2.481, 9.864], [5.873, 5.98, 12.122], [1.968, 6.555, 9.949], [2.147, 9.874, 10.297], [0.498, 6.861, 12.297], [9.175, 4.836, 8.752], [6.327, 1.685, 5.356], [5.993, 0.391, 6.283], [7.615, 9.26, 12.704], [2.911, 10.272, 11.707], [0.166, 2.249, 5.989], [3.303, 5.57, 6.431], [0.202, 5.273, 12.364], [5.41, 5.811, 7.821], [2.508, 6.942, 6.848], [4.219, 0.704, 11.389], [4.041, 2.136, 10.618], [7.733, 8.825, 9.444], [2.224, 7.022, 8.44], [3.272, 8.268, 6.355], [9.987, 6.098, 8.086], [8.67, 9.215, 6.646], [1.891, 0.118, 5.814], [7.215, 10.191, 10.27], [4.352, 3.371, 7.692], [7.304, 1.435, 12.506], [10.084, 5.055, 5.683], [0.534, 0.724, 6.518], [9.783, 4.257, 10.146], [1.067, 7.062, 6.136], [1.738, 0.473, 12.532], [4.646, 6.709, 12.907], [8.748, 9.251, 8.268], [8.274, 3.358, 5.274], [9.363, 3.619, 7.713], [5.638, 2.512, 8.28], [3.932, 3.336, 11.691], [7.298, 0.059, 11.84], [8.647, 2.484, 15.149], [0.586, 4.275, 11.129], [4.597, 10.316, 5.716], [0.81, 0.624, 8.147], [6.348, 6.304, 9.021], [1.339, 1.916, 13.135], [3.331, 7.449, 12.354], [2.168, 0.381, 9.037], [7.698, 5.417, 9.016], [6.499, 0.317, 15.218], [1.766, 4.947, 10.192], [0.191, 7.564, 18.555], [9.148, 6.353, 17.658], [7.223, 8.736, 20.02], [1.938, 0.794, 23.293], [2.008, 10.339, 19.572], [0.427, 3.502, 20.042], [3.687, 7.193, 23.725], [3.687, 10.0, 23.666], [7.186, 10.002, 23.673], [7.189, 1.943, 23.724], [3.687, 4.751, 23.671], [7.213, 0.853, 19.945], [0.3, 2.739, 16.156], [3.54, 6.21, 19.818], [8.927, 4.797, 21.717], [7.34, 5.767, 18.87], [8.936, 7.519, 21.909], [8.936, 0.797, 23.296], [5.436, 10.045, 21.712], [2.514, 2.307, 14.162], [0.139, 8.902, 20.139], [5.446, 10.31, 19.489], [1.711, 8.924, 18.166], [1.938, 6.045, 23.298], [5.407, 7.114, 18.546], [6.517, 9.658, 17.776], [8.926, 10.046, 21.711], [1.911, 3.825, 17.982], [7.185, 4.753, 23.679], [5.436, 4.797, 21.716], [5.438, 0.796, 23.297], [6.313, 3.43, 16.082], [5.365, 5.245, 19.618], [0.186, 0.852, 19.772], [3.687, 1.941, 23.723], [0.188, 3.382, 22.197], [0.223, 2.416, 18.393], [1.828, 5.087, 19.614], [1.935, 4.793, 21.715], [8.776, 3.957, 18.131], [3.689, 8.631, 22.194], [1.938, 2.266, 21.906], [5.437, 7.518, 21.912], [1.935, 10.042, 21.71], [3.445, 7.734, 18.341], [6.796, 2.078, 14.63], [0.185, 10.001, 23.663], [0.188, 7.193, 23.723], [4.974, 4.291, 17.828], [0.29, 6.259, 19.981], [0.188, 8.63, 22.193], [3.758, 0.989, 19.883], [7.187, 3.386, 22.2], [8.948, 10.26, 19.576], [7.189, 7.195, 23.726], [3.688, 3.382, 22.197], [8.924, 1.368, 18.098], [7.347, 7.791, 18.105], [0.189, 1.942, 23.722], [8.936, 6.047, 23.3], [5.44, 2.269, 21.911], [4.176, 7.731, 16.186], [5.177, 9.68, 16.232], [5.438, 6.046, 23.301], [8.937, 2.27, 21.909], [0.186, 4.751, 23.668], [3.715, 3.697, 20.016], [3.678, 2.444, 18.401], [6.72, 3.622, 20.063], [1.937, 7.516, 21.908], [6.484, 7.704, 16.103], [7.187, 8.636, 22.197], [9.972, 2.358, 15.128], [4.949, 3.438, 12.662], [3.773, 0.472, 15.292], [5.886, 4.448, 12.551], [5.313, 5.595, 15.863], [3.562, 9.032, 12.479], [3.311, 1.721, 15.222], [1.954, 1.33, 18.133], [1.854, 6.456, 17.912], [7.323, 2.447, 18.615], [9.11, 8.886, 18.079], [3.471, 2.66, 16.222], [8.424, 7.942, 10.61], [5.106, 2.552, 13.617], [3.667, 8.884, 20.099], [8.487, 5.286, 18.257], [5.544, 4.425, 16.563], [10.47, 1.819, 13.94], [1.953, 4.23, 15.925], [5.326, 6.955, 16.079], [5.546, 1.618, 18.128]]}, "structure_after_r2SCAN": {"cell_angstrom": [10.5, 10.5, 29.0], "elements": "O Si O O O O O O O O O O O Si Si Si O O Si Si O O O O Si Si O Si Si O Si O Si O O O O Si O Si Si O O O Si O O O O O Si O O O O O O O Si O Si O Si O O Si Si Si Si O O O Hf O O Hf Hf O O O O O O O O O O O O Hf O O O Hf O Hf O O O O O O Hf O Hf O O Hf Hf Hf O O Hf O O O Hf Hf O O O O Hf O Hf Hf O Hf O Hf O Hf O O Hf Hf O O O Hf O O O Hf B B O O O O B O O Sn O O O O O B B O Sn B O", "tags": "011001110001000011001101111100011001001110000010100101100001111000110011111211222221112122211112112122211122112122221122112121221122211222111212111111111111111111111", "positions_angstrom": [[9.02, 7.674, 6.156], [8.308, 7.811, 12.216], [3.472, 9.762, 17.592], [6.569, 7.898, 8.766], [5.704, 0.952, 7.807], [3.234, 6.977, 10.794], [7.284, 6.639, 12.578], [2.747, 1.842, 9.566], [7.184, 9.766, 6.218], [5.627, 4.313, 5.59], [6.888, 3.154, 7.474], [0.895, 2.737, 11.599], [9.786, 10.264, 6.115], [10.114, 6.482, 6.494], [3.222, 9.884, 6.436], [6.782, 3.162, 5.846], [9.746, 7.556, 12.888], [1.916, 7.058, 13.082], [4.653, 4.762, 6.855], [9.652, 3.538, 6.13], [5.736, 6.153, 10.498], [0.691, 7.166, 10.727], [3.261, 10.345, 7.988], [5.411, 2.426, 9.864], [5.874, 6.0, 12.103], [1.959, 6.5, 9.933], [2.111, 9.877, 10.287], [0.522, 6.756, 12.309], [9.175, 4.836, 8.752], [6.327, 1.685, 5.356], [5.993, 0.391, 6.283], [7.713, 9.265, 12.705], [2.756, 10.284, 11.747], [0.166, 2.249, 5.989], [3.303, 5.57, 6.431], [0.295, 5.152, 12.355], [5.41, 5.811, 7.821], [2.508, 6.942, 6.848], [3.991, 0.821, 11.519], [3.961, 2.175, 10.609], [7.736, 8.812, 9.449], [2.224, 7.022, 8.44], [3.272, 8.268, 6.355], [9.987, 6.098, 8.086], [8.67, 9.215, 6.646], [1.891, 0.118, 5.814], [7.164, 10.14, 10.292], [4.352, 3.371, 7.692], [6.851, 1.355, 12.501], [10.084, 5.055, 5.683], [0.534, 0.724, 6.518], [9.716, 4.267, 10.153], [1.067, 7.062, 6.136], [1.46, 0.336, 12.521], [4.676, 6.781, 12.887], [8.748, 9.251, 8.268], [8.274, 3.358, 5.274], [9.363, 3.619, 7.713], [5.638, 2.512, 8.28], [3.835, 3.466, 11.569], [7.188, 0.008, 11.862], [8.206, 2.611, 14.787], [0.563, 4.209, 11.048], [4.597, 10.316, 5.716], [0.81, 0.624, 8.147], [6.348, 6.304, 9.021], [0.99, 1.82, 12.958], [3.314, 7.438, 12.343], [2.168, 0.381, 9.037], [7.698, 5.417, 9.016], [6.059, 0.3, 15.104], [1.723, 4.886, 10.093], [-0.476, 7.638, 18.274], [8.502, 6.384, 17.45], [6.568, 8.8, 19.797], [1.243, 0.87, 23.055], [1.28, 10.371, 19.347], [-0.248, 3.567, 19.808], [2.992, 7.269, 23.487], [2.992, 10.076, 23.428], [6.491, 10.078, 23.435], [6.494, 2.019, 23.486], [2.993, 4.827, 23.433], [6.518, 0.929, 19.681], [-0.196, 2.802, 15.86], [2.863, 6.277, 19.57], [8.233, 4.873, 21.479], [6.679, 5.77, 18.629], [8.242, 7.595, 21.672], [8.242, 0.873, 23.058], [4.741, 10.121, 21.474], [2.094, 2.373, 13.974], [-0.513, 8.968, 19.878], [4.75, 10.35, 19.264], [1.058, 8.968, 17.906], [1.243, 6.121, 23.06], [4.766, 7.168, 18.332], [5.889, 9.689, 17.578], [8.232, 10.122, 21.474], [1.247, 3.861, 17.764], [6.49, 4.829, 23.441], [4.742, 4.873, 21.478], [4.744, 0.872, 23.059], [5.918, 3.389, 16.223], [4.695, 5.308, 19.409], [-0.553, 0.926, 19.553], [2.992, 2.017, 23.485], [-0.507, 3.458, 21.96], [-0.496, 2.471, 18.171], [1.171, 5.145, 19.388], [1.24, 4.869, 21.477], [8.199, 3.994, 17.96], [2.994, 8.707, 21.957], [1.243, 2.342, 21.668], [4.743, 7.594, 21.674], [1.24, 10.118, 21.472], [2.798, 7.768, 18.074], [6.352, 2.08, 14.588], [-0.51, 10.077, 23.425], [-0.506, 7.269, 23.485], [4.276, 4.336, 17.639], [-0.382, 6.345, 19.738], [-0.507, 8.706, 21.956], [3.04, 0.997, 19.672], [6.493, 3.463, 21.962], [8.218, 10.329, 19.324], [6.494, 7.271, 23.488], [2.993, 3.458, 21.959], [8.219, 1.419, 17.8], [6.712, 7.81, 17.901], [-0.506, 2.018, 23.484], [8.241, 6.123, 23.063], [4.745, 2.345, 21.674], [3.621, 7.644, 15.924], [4.637, 9.664, 15.995], [4.744, 6.122, 23.064], [8.243, 2.346, 21.672], [-0.508, 4.827, 23.431], [3.014, 3.761, 19.806], [2.984, 2.454, 18.241], [6.029, 3.652, 19.795], [1.243, 7.592, 21.67], [5.929, 7.713, 15.901], [6.492, 8.712, 21.96], [9.521, 2.407, 14.8], [4.758, 3.573, 12.617], [3.339, 0.536, 15.038], [5.816, 4.46, 12.508], [4.919, 5.537, 15.695], [3.468, 9.035, 12.456], [2.847, 1.771, 15.033], [1.247, 1.371, 17.929], [1.184, 6.476, 17.648], [6.603, 2.519, 18.284], [8.447, 8.94, 17.837], [2.901, 2.682, 16.071], [8.463, 7.936, 10.598], [4.714, 2.789, 13.679], [2.971, 8.934, 19.838], [7.858, 5.308, 18.048], [5.033, 4.418, 16.485], [10.056, 1.791, 13.663], [1.412, 4.212, 15.762], [4.799, 6.914, 15.863], [4.815, 1.602, 17.933]]}, "run_times": ["melt and quench of 2 cells with the learned potential PET-MAD, 64 runs (165 atoms): 3,891 to 7,274 s each on 4 vCPUs (AMD EPYC).", "r²SCAN relaxation, 127 runs (165 atoms): 132 to 909 s each on 16 vCPUs (AMD EPYC, Intel Xeon).", "HSE06 single point, 4 runs (165 atoms): 714 to 772 s each on 16 vCPUs (Intel Xeon)."]}